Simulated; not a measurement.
{"formula": "Rb8ZrMo6O24", "space_group": "C2/m", "property": "elastic stiffness", "method": {"name": "r²SCAN, from the stresses under strains of about 1% with the atoms relaxed, at 0 K", "program": "dft", "known_error": "In our tests of r²SCAN on semiconductors and insulators without moments, the bulk modulus was typically 6% from the measured one (167 crystals), and the shear modulus 4%, mostly too high (57)."}, "notes": ["The constants are the independent ones, in Voigt's notation, with x along a and y in the plane of a and b.", "The first three moduli are a polycrystal's, as Hill's means of Reuss's and Voigt's bounds, and they give the sound speeds and the Debye temperature. The hydrostatic bulk modulus is a single crystal's, in the limit of zero pressure. The minimum conductivity is Cahill's estimate of what vibrations alone would carry in the same solid fully disordered, at high temperature, and isn't the crystal's.", "An elastically stable crystal can still have unstable vibrations.", "The remaining notes are on the crystal's structure and ground state.", "In a wide-gap oxide of Ti, V, Nb, Ta, Mo or W, the gap in r²SCAN is typically 0 to 15% below the measured edge of absorption, by our tests."], "structure": {"cell": {"a": 9.975, "b": 18.898, "c": 7.962, "beta": 107.74}, "sites": [["Rb", "4g", 0, 0.3379, 0], ["Rb", "4i", 0.21, 0, 0.1547], ["Rb", "8j", 0.1899, 0.3258, 0.6052], ["Zr", "2c", 0, 0, 0.5], ["Mo", "4i", 0.3906, 0, 0.7098], ["Mo", "8j", 0.1005, 0.157, 0.7939], ["O", "4i", 0.219, 0, 0.535], ["O", "4i", 0.352, 0, 0.9086], ["O", "8j", 0.0087, 0.2311, 0.2685], ["O", "8j", 0.0089, 0.4254, 0.3044], ["O", "8j", 0.0075, 0.076, 0.6939], ["O", "8j", 0.1686, 0.1483, 0.0239], ["O", "8j", 0.2402, 0.1709, 0.7103]], "relaxed_in": "r²SCAN", "starting_structure": "a calculated one from the Materials Project"}, "values": {"bulk_modulus_GPa": 28.1, "shear_modulus_GPa": 11.2, "young_modulus_GPa": 29.6, "poisson_ratio": 0.33, "elastically_stable": true, "elastic_constants_GPa": {"C11": 46.8, "C12": 14.7, "C13": 23.3, "C22": 49.0, "C23": 17.5, "C33": 48.1, "C44": 5.6, "C55": 18.1, "C66": 9.6, "C15": 8.1, "C25": 0.0, "C35": -3.1, "C46": 1.3}, "density_g_per_cm3": 4.03, "hydrostatic_bulk_modulus_GPa": 28.0, "bulk_modulus_bounds_GPa": [28.0, 28.3], "shear_modulus_bounds_GPa": [9.8, 12.6], "universal_anisotropy_index": 1.4, "bulk_over_shear_modulus": 2.52, "young_moduli_along_x_y_z_GPa": [29.6, 41.5, 31.6], "linear_compressibilities_along_x_y_z_per_TPa": [13.4, 13.1, 9.24], "longitudinal_sound_speed_km_per_s": 3.27, "transverse_sound_speed_km_per_s": 1.66, "mean_sound_speed_km_per_s": 1.86, "debye_temperature_K": 210, "minimum_lattice_thermal_conductivity_W_per_m_K": 0.53}, "ground_state": {"method": "r²SCAN", "program": "dft", "energy_above_hull_meV_per_atom": 0, "magnetic_order": "none"}, "run_times": {"this_property": ["r²SCAN relaxation in a fixed cell for the elastic constants, 9 runs (39 atoms, 24 k-points): from 16 s (3 steps) to 2.2 min (7 steps) on 16 vCPUs, summing to 11 min."]}}